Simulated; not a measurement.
{"formula": "Ba6Sn2NF", "space_group": "Fm-3m", "property": "surface energy and work function", "of": {"face": "(1 1 0)", "termination": "2 Ba, with Ba2Sn2NF at 1.89 Å beneath it as cut"}, "method": {"name": "r²SCAN+rVV10 on a slab", "program": "dft", "known_error": "In our r²SCAN tests, work functions were 0.2 eV too low on average and up to 0.7 (37 faces of 16 crystals), and five elements' mean surface energies within 21% of measurement; compounds' are untested."}, "notes": ["The surface stress is rough: in our test on one face of a metal, it went from 0.8 to 1.9 N/m with the mesh and the thickness.", "The cut parts a slightly buckled plane of atoms, and a face that ends in the whole plane can have very different values.", "The cut breaks 14.1 Ba–Sn (3.89 Å) and 4.7 Ba–F (2.83 Å) bonds per nm², for the two new faces together.", "The slab is bare and stoichiometric. A learned potential (PET-OMat) chose its cut and starting positions, from which r²SCAN+rVV10 relaxed it, with its middle held. A reconstruction may have been missed, and no other thickness was tried.", "The values leave out spin–orbit coupling."], "caution": "The crystal's structure or ground state is in some doubt; see the notes after the results.", "structure": {"cell": {"a": 10.99}, "sites": [["Ba", "24e", 0.2427, 0, 0], ["Sn", "8c", 0.25, 0.25, 0.25], ["N", "4a", 0, 0, 0], ["F", "4b", 0.5, 0.5, 0.5]], "relaxed_in": "r²SCAN+rVV10", "starting_structure": "a calculated one from the Alexandria database", "slab": {"atoms": 30, "thickness_A": 11.7, "surface_cell": {"a": 7.77, "b": 10.99, "gamma": 90.0}}}, "values": {"surface_energy_J_per_m2": 0.7, "work_function_eV": 2.04, "tensile_surface_stress_averaged_over_directions_N_per_m": 0.2, "outer_atoms_move_out_from_slab_middle_A": {"Ba": -0.17}}, "ground_state": {"method": "r²SCAN+rVV10", "program": "dft", "energy_above_hull_meV_per_atom": 0, "magnetic_order": "none"}, "notes_on_the_results": {"notes": ["The remaining notes are on the crystal's structure and ground state.", "The ground state's bands, in r²SCAN+rVV10, touch or overlap only slightly, and that functional can close a real gap."]}, "run_times": {"this_property": ["The learned potential PET-OMat, first guess at the structure, which DFT may not use (10 atoms): 9 s on 4 vCPUs (AMD EPYC).", "The learned potential PET-OMat, screening and relaxations of candidate slabs, 3 runs (at most 112 atoms): from 78 s (1 face) to 3.9 min (8 faces) on 16 vCPUs (AMD EPYC), summing to 7.2 min.", "r²SCAN+rVV10 relaxation in a fixed cell, 4 runs (cell with vacuum, 5 steps): from 11 s (20 atoms, 25 k-points) to 75 s (40 atoms, 15 k-points) on 16 vCPUs, summing to 3.0 min.", "r²SCAN+rVV10 single point, 5 runs: from 24 s (20 atoms, 49 k-points, cell with vacuum) to 2.0 min (20 atoms, 385 k-points) on 16 vCPUs (Intel Xeon), summing to 5.7 min.", "r²SCAN+rVV10 single point, 3 runs (10 atoms): from 47 s (539 k-points) to 3.2 min (595 k-points) on 4 vCPUs (Intel Xeon), summing to 5.8 min.", "r²SCAN+rVV10 single point with band energies (40 atoms, 35 k-points, bands at 14 k-points, cell with vacuum): 2.4 min on 16 vCPUs (Intel Xeon).", "Together these used 5.3 vCPU-hours.", "These runs were for 4 cuts of its faces together."]}}